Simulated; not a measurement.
{"series": "Permittivity and gap: perovskite SrMO₃ with 2 Ga for M and 1 O vacancy in 8 formula units, in the lowest arrangement found, stress-free", "what_changes": "M", "about": "These values are gathered from the members' own records, and the series may have further members that aren't given here. A pair of members is compared in the methods that have both. The methods disagree on it if two put it in opposite orders, each by more than any stated margin, and it's otherwise too close to tell if one is within that margin. Signs are counted likewise. A percentage is null where the mean size is within the margin. Agreement between methods doesn't show that they're right.", "quantities": [{"quantity": "1000 over the mean static permittivity"}, {"quantity": "the permittivity between fields of ±1 MV/cm along the most polarisable axis", "methods_and_checks": [{"for": ["Hf", "Zr"], "about": "DFT in VASP at 0 K, in small ordered cells, from structures that the learned potential PET-MAD proposed. Each functional has its own relaxations. For such cells it has no check against measurements. A doped cell is one arrangement in one shape of cell, either of which can decide the sign of a change."}, {"for": ["Ti"], "about": "DFT in VASP at 0 K, in small ordered cells, from structures that the learned potential PET-MAD proposed. Each functional has its own relaxations. Of the checks against measurements that bear on such cells, r²SCAN+rVV10 passed none and missed 1, as the members' records say. A doped cell is one arrangement in one shape of cell, either of which can decide the sign of a change."}], "agreement": {"margin": 4.1, "all methods": {"on_each_pair's_order": {"agree": 2, "disagree": 0, "too_close_to_tell": 1}}, "LDA against r²SCAN+rVV10": {"on_each_pair's_order": {"agree": 2, "disagree": 0, "too_close_to_tell": 1}, "mean_difference": -7.77, "mean_absolute_difference_as_percent_of_the_mean_size": 13.4}}}, {"quantity": "the gap, in eV", "methods_and_checks": ["DFT in VASP at 0 K, in small ordered cells, from structures that the learned potential PET-MAD proposed. Each functional has its own relaxations, but for the hybrids and any G₀W₀, which are on the r²SCAN+rVV10 structures. Of the checks against measurements that bear on such cells, HSE06 passed 1 and missed none, as the members' records say. A doped cell is one arrangement in one shape of cell, either of which can decide the sign of a change."], "agreement": {"margin": 0.02, "all methods": {"on_each_pair's_order": {"agree": 2, "disagree": 1}}, "LDA against r²SCAN+rVV10": {"on_each_pair's_order": {"agree": 3, "disagree": 0}, "mean_difference": -0.327, "mean_absolute_difference_as_percent_of_the_mean_size": 10.6}, "HSE06 against r²SCAN+rVV10": {"on_each_pair's_order": {"agree": 3, "disagree": 0}, "mean_difference": 1.13, "mean_absolute_difference_as_percent_of_the_mean_size": 36.7}, "dielectric-dependent hybrid against r²SCAN+rVV10": {"on_each_pair's_order": {"agree": 2, "disagree": 1}, "mean_difference": 1.49, "mean_absolute_difference_as_percent_of_the_mean_size": 48.2}}}]}